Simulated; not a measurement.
{"material": "amorphous Ge₁₄Te₇₃Se₁₃", "nominal_atomic_percent": {"Ge": 14.0, "Se": 13.0, "Te": 73.0}, "how_its_cells_were_made": "A learned potential (a NEP) cooled 6 melts of about 100 atoms (starting temperature 1200 K) at 0.7 K/ps, under 0.3 GPa, and another, PET-MAD, annealed them. VASP, in r²SCAN+rVV10 without spin, then relaxed each glass's atoms and volume at 0 K. The melts were cooled under a load, which was chosen to bring six trial glasses near their measured densities. So fast a quench leaves more disorder than a real glass has, and the composition may really crystallise or unmix.", "cell": "Number 1 of 6. One cell's values scatter about the glass's.", "atoms_in_the_cell": {"Ge": 14, "Se": 13, "Te": 73}, "structure": {"method": "A learned potential's quench, last relaxed in r²SCAN+rVV10 by our DFT code.", "cubic_cell_side_angstrom": 15.165, "positions_angstrom": {"Ge": [[3.18, 0.69, 6.81], [8.1, 0.21, 2.64], [12.38, 6.88, 3.16], [15.01, 9.37, 2.18], [9.06, 5.5, 14.51], [13.84, 3.67, 3.6], [2.71, 11.37, 0.85], [14.73, 12.82, 5.59], [6.2, 8.12, 0.75], [6.87, 7.72, 12.5], [5.07, 12.91, 7.69], [2.16, 10.82, 8.81], [6.8, 0.59, 6.07], [4.0, 8.06, 14.72]], "Se": [[14.58, 7.63, 3.76], [3.69, 13.71, 5.94], [7.6, 9.13, 14.27], [4.62, 6.84, 12.78], [2.19, 9.76, 2.61], [6.53, 14.36, 4.13], [6.89, 14.4, 8.07], [12.33, 4.77, 2.11], [14.34, 4.6, 5.74], [8.02, 5.62, 12.38], [12.4, 13.21, 5.12], [3.29, 10.2, 13.98], [15.08, 10.52, 5.61]], "Te": [[8.4, 13.46, 14.22], [12.31, 5.79, 11.77], [12.34, 0.42, 1.62], [6.66, 9.11, 10.25], [10.24, 13.89, 2.39], [5.61, 10.5, 6.97], [11.41, 2.82, 12.58], [1.81, 6.82, 0.61], [0.66, 7.02, 7.62], [9.21, 1.61, 6.01], [9.93, 3.07, 14.88], [0.8, 1.11, 5.78], [12.18, 0.36, 8.6], [9.64, 10.22, 4.28], [0.45, 12.71, 0.35], [4.87, 3.94, 14.85], [0.84, 7.17, 10.39], [11.77, 8.91, 6.55], [9.04, 14.86, 11.46], [8.06, 11.29, 2.25], [0.85, 14.28, 3.86], [2.34, 5.36, 5.09], [13.24, 8.48, 11.3], [7.5, 5.91, 1.44], [1.71, 3.5, 8.72], [10.94, 6.55, 5.31], [12.76, 1.42, 4.2], [6.81, 0.35, 0.34], [0.1, 13.89, 7.9], [4.81, 0.31, 12.55], [8.65, 2.61, 3.37], [7.54, 5.23, 8.8], [11.25, 6.99, 14.47], [7.09, 1.66, 11.67], [13.86, 12.52, 11.56], [13.56, 2.67, 9.32], [12.59, 13.46, 14.04], [1.58, 13.72, 13.01], [4.07, 4.98, 9.16], [5.75, 9.82, 2.64], [4.74, 13.11, 0.97], [8.87, 11.97, 6.36], [14.85, 8.53, 14.89], [10.87, 8.45, 1.74], [0.16, 1.89, 0.34], [6.31, 7.03, 5.15], [4.55, 5.87, 3.41], [3.45, 2.76, 12.82], [14.89, 0.58, 13.04], [14.72, 11.26, 8.95], [4.96, 2.44, 6.13], [11.44, 12.34, 7.34], [2.87, 0.2, 0.86], [2.97, 8.96, 10.45], [4.63, 2.09, 1.87], [9.47, 8.96, 8.15], [7.64, 11.71, 10.72], [2.71, 10.36, 6.26], [7.65, 4.73, 6.12], [9.63, 1.32, 9.08], [3.61, 12.76, 9.86], [12.13, 10.86, 15.07], [10.84, 9.66, 12.41], [13.59, 11.54, 2.4], [12.44, 4.49, 7.47], [14.03, 4.13, 13.43], [10.0, 6.45, 9.24], [2.74, 1.01, 9.38], [1.4, 5.5, 13.34], [6.12, 12.36, 13.04], [3.49, 6.99, 7.29], [1.11, 3.78, 2.66], [11.22, 11.92, 10.78]]}}, "density": {"method": "The volume that VASP's r²SCAN+rVV10 gave after the learned potential's quench.", "known_error": "It was about 4% under the measured density in 32 chalcogenide glasses and films.", "g_per_cm3": 5.41}, "thermal_conductivity": {"method": "Calculated by the harmonic theory of Allen and Feldman, in r²SCAN+rVV10 without spin, by our plane-wave PAW DFT code. That relaxed the cell's atoms again at its volume, to 0.003 eV/Å, and found its force constants by perturbation theory, at 300 eV and Γ. They were interpolated to 4×4×4 wavevectors. The long-ranged forces of the Born charges are left out in this cell, where the filled and empty levels at that k-point, which may be a defect's, lie within 0.5 eV, and the levels there are smeared by 0.05 eV. A mode's diffusivity sums its couplings to the others by the heat flux, and we gave that sum's delta function a Gaussian's standard deviation of 0.27 meV, which is four spacings of the lower half of the modes. The modes have Bose–Einstein statistics, and the structure is frozen at every temperature. Anharmonicity, the long free paths of sound waves, any electrons' heat and a film's interfaces are left out.", "known_error": "It usually reads low, and it failed its check on changes. For about 35 chalcogenide glasses and films at room temperature, it gave a median of about 0.75 of the measured value, and 0.6 to 1.15 for eight in ten. Most bulk selenides read about 0.7, as did Ge₂Sb₂Te₅, the best-measured film, while one laboratory's films and two Te-rich glasses mostly read high. It followed the changes among bulk Ge–Ga–Se glasses, but among like tellurides it did worse than assuming none. Other temperatures are unchecked, and many such glasses soften or crystallise below 600 K.", "at_300_k_w_per_m_k": 0.136, "along_x_y_and_z_at_300_k_w_per_m_k": [0.139, 0.127, 0.143], "by_temperature_w_per_m_k": {"100 K": 0.13, "150 K": 0.134, "200 K": 0.135, "250 K": 0.136, "300 K": 0.136, "400 K": 0.137, "500 K": 0.137, "600 K": 0.137}}, "run_times": ["r²SCAN+rVV10 relaxation, perturbation theory and Allen–Feldman sums in our DFT code (100 atoms): 3,195 s on 16 vCPUs (AMD EPYC)."]}